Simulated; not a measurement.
{"formula": "GdCuSi2", "space_group": "Cmcm", "property": "Bader charges", "method": {"name": "r²SCAN, with Bader's analysis of the density", "program": "our DFT code", "known_error": "In our tests on over 100 crystals, our DFT code's and VASP's mean charges of an element differed by 0.01 e in the median, and by about 0.3 e at most, in perchlorates, where our DFT code's match a calculation with all the electrons."}, "notes": ["Sites are numbered by element in the order of the structure's list, and are given only where an element's atoms differ by 0.05 e or more.", "A Bader charge is not an oxidation state: in a salt it's usually smaller, and in an alloy it also counts how the atoms share the space.", "Our own script averages the atoms' charges, and gives any maximum of the density on a bond between two like atoms of a non-metal or metalloid to those atoms.", "Electrons between the atoms, as in an electride, count as an atom's unless the density has a maximum there.", "The remaining notes are on the crystal's structure and ground state.", "r²SCAN can choose the wrong magnetic order in a metal."], "values": {"mean_charges_e": {"Gd": 1.5, "Cu": -0.3, "Si": -0.6}, "charges_of_unlike_sites_e": {"Si1": -0.33, "Si2": -0.88}, "mean_basin_volumes_Å3": {"Gd": 17.2, "Cu": 14.0, "Si": 18.5}}, "structure": {"cell": {"a": 4.045, "b": 16.658, "c": 4.044}, "sites": [["Gd", "4c", 0, 0.1025, 0.25], ["Cu", "4c", 0, 0.7508, 0.25], ["Si", "4c", 0, 0.3247, 0.25], ["Si", "4c", 0, 0.4648, 0.25]], "relaxed_in": "r²SCAN", "starting_structure": "a calculated one from the Alexandria database"}, "ground_state": {"method": "r²SCAN", "program": "our DFT code", "energy_above_hull_meV_per_atom": 20, "magnetic_order": "antiferromagnetic"}, "run_times": {"this_property": ["Our DFT code, r²SCAN single point with Bader charges (16 atoms, 336 k-points, spin-polarised): 70 s on 16 vCPUs (Intel Xeon)."]}}